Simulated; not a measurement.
{"formula": "Ti2PdPtCu2Ga2", "space_group": "P-4m2", "property": "electric field gradients and quadrupole couplings", "method": {"name": "r²SCAN", "program": "our DFT code", "known_error": "These runs use's own PAW data, which differ from the ground state's."}, "notes": ["The gradients are for atoms at rest. Vzz is the tensor's principal value of largest size. A coupling is the size of eQVzz/h, for the isotope's tabulated quadrupole moment Q (Stone, IAEA, INDC(NDS)-0833, 2021). A site's number counts its element's sites in the structure's order.", "Spin–orbit coupling is left out, which can move the gradients at and beside Pt. In our tests it moved some heavy elements' by next to nothing, and Bi's in Bi₂Se₃ by over half.", "We haven't compared a gradient at Pt with measurement, so the known error doesn't cover it."], "caution": "Some of these results are doubtful; see the notes after them.", "values": {"sites": {"Ti": {"Vzz_1e21_V_per_m2": -0.91, "asymmetry": 0.95, "isotope": "49Ti", "quadrupole_coupling_size_MHz": 5.42, "highest_NQR_line_MHz": 1.05}, "Pd": {"Vzz_1e21_V_per_m2": 0.23, "asymmetry": 0.0, "isotope": "105Pd", "quadrupole_coupling_size_MHz": 3.68, "highest_NQR_line_MHz": 1.11}, "Pt": {"Vzz_1e21_V_per_m2": -0.98, "asymmetry": 0.0, "Vzz_axis": "along c"}, "Cu1": {"Vzz_1e21_V_per_m2": 0.11, "asymmetry": 0.0, "isotope": "63Cu", "quadrupole_coupling_size_MHz": 0.6, "highest_NQR_line_MHz": 0.3}, "Cu2": {"Vzz_1e21_V_per_m2": -0.14, "asymmetry": 0.0, "isotope": "63Cu", "quadrupole_coupling_size_MHz": 0.723, "highest_NQR_line_MHz": 0.361}, "Ga": {"Vzz_1e21_V_per_m2": -0.31, "asymmetry": 0.8, "isotope": "69Ga", "quadrupole_coupling_size_MHz": 1.3, "highest_NQR_line_MHz": 0.714}}}, "structure": {"cell": {"a": 4.316, "c": 6.112}, "sites": [["Ti", "2g", 0, 0.5, 0.2517], ["Pd", "1a", 0, 0, 0], ["Pt", "1c", 0.5, 0.5, 0.5], ["Cu", "1b", 0.5, 0.5, 0], ["Cu", "1d", 0, 0, 0.5], ["Ga", "2g", 0, 0.5, 0.7546]], "relaxed_in": "r²SCAN", "starting_structure": "a calculated one from the Open Quantum Materials Database"}, "ground_state": {"method": "r²SCAN", "program": "our DFT code", "energy_above_hull_meV_per_atom": 39, "magnetic_order": "none"}, "notes_on_the_results": {"notes": ["By Löwdin's projections in our DFT code, Pt's d orbitals hold 8.94 electrons, and dxy + dx²−y² − (dxz + dyz)/2 − dz² is 0.00, with z along the axis of Vzz. These counts move charge from anions to cations, so they compare only between sites with like neighbours, and to about 0.03 electron. A positive imbalance makes Vzz more positive, but uneven p orbitals, which aren't counted, often outweigh it.", "The gradient at Pd and Pt is what is left of large parts that cancel. In our repeats of gradients over 0.3 × 10²¹ V/m² that passed our other checks, our DFT code's and VASP's sizes differed by over a quarter at 3 of 36 sites of Pd.", "At Ti, Pd, Cu1, Cu2 and Ga, a coarser mesh of k-points may change the gradient by up to a quarter, or by 0.04 × 10²¹ V/m² where it is small.", "Where the asymmetry is near 1, Vzz's sign and axis say little."]}, "run_times": {"this_property": ["Our DFT code, r²SCAN single point with electric field gradients (8 atoms, 3,528 k-points): 2.7 min on 4 vCPUs (Intel Xeon).", "Our DFT code, r²SCAN single point with electric field gradients on a coarser k-mesh as a check (8 atoms, 1,694 k-points): 91 s on 4 vCPUs (Intel Xeon).", "Our DFT code, r²SCAN single point (8 atoms, 768 k-points): 26 s on 4 vCPUs (AMD EPYC).", "Together these used 19 vCPU-minutes."]}}